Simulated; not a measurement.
{"material": "perovskite BaTiO₃ with 2 K for Ba and 2 Nb for Ti in 8 formula units, with its cations in a quasi-random order, stress-free", "wanted": "its permittivity, soft modes and gap, as a capacitor's dielectric", "series": ["perovskite ATiO₃ with 2 K for A and 2 Nb for Ti in 8 formula units, with its cations in a quasi-random order, stress-free: A changes", "perovskite BaTiO₃ with 2 K for Ba and 2 M for Ti in 8 formula units, with its cations in a quasi-random order, stress-free: M changes", "perovskite BaTiO₃ with 2 K for Ba in 8 formula units, made neutral, with its cations in a quasi-random order, stress-free: what makes it neutral changes", "perovskite BaTiO₃ with n times 1 K for Ba and 1 Nb for Ti, with its cations in a quasi-random order, stress-free: the share changes", "perovskite BaTiO₃ with 2 M for Ba and 2 Nb for Ti in 8 formula units, with its cations in a quasi-random order, stress-free: M changes"], "method": "Plane-wave PAW DFT in VASP 6.6.1 (a patched build, r10), at 0 K and without spin, in a neutral periodic cell, Ba₆K₂Ti₆Nb₂O₂₄. It has a cutoff of 600 eV, mostly the GW potentials, a correction for Pulay stress, and 8 k-points, moved a quarter of a step off Γ. Its cations' order is the one in that cell whose pair correlations are nearest to a random alloy's. The learned potential PET-MAD searched for distortions from 34 shaken starts, and PBEsol relaxed its lowest 3 minima and went on from the lowest. As the cell repeats, its added K and Nb atoms form endless rows of sites under 4 Å apart. Each functional relaxed the atoms and the lattice itself, and went on downhill wherever a vibration at Γ was unstable, alone or with a strain, whose stiffness was taken from the learned potential. So only distortions with this cell's period were tried. Force constants are by central differences: along all 117 directions in PBEsol, and along the soft and polar ones (13 in r²SCAN+rVV10 and 17 in the LDA) in the others, with PBEsol's between the rest. Optical permittivities and Born charges are by perturbation theory, which VASP doesn't have for meta-GGAs. So each permittivity that is labelled r²SCAN+rVV10 has that functional's structure and forces, but PBEsol's optical part and Born charges on that structure. For fields of 1 MV/cm, the atoms are relaxed at fixed strain under the field's forces on their zero-field Born charges, with the symmetry that the field leaves. Gaps are on a finer mesh through Γ. A hybrid's is for the r²SCAN+rVV10 structure, as PBEsol's gap there plus the hybrid's change from it on a coarse mesh. The dielectric-dependent hybrid is PBE0 with its share of exact exchange set to 1 over PBEsol's mean optical permittivity there.", "definitions": "Permittivities are relative and at fixed strain, for one domain with classical ions at 0 K, and have no part from moving walls, hopping defects or carriers. a, b and c are the conventional axes of the ideal perovskite structure, as this cell deforms them. Where it shears them, values along a, b and c are along the three perpendicular directions that lie nearest to them. A mean is a third of the trace. A numerical range is for every force constant being 0.1 eV/Å² stiffer or softer, and a permittivity is given as over a value where a direction that carries a dipole is too flat to resolve. The permittivity between two fields is the change in electric displacement over the change in field, each applied to the relaxed cell. An axis's soft mode is the lowest transverse vibration that gives at least a tenth of the ions' permittivity along it, or else the one that gives most. Where several give about a tenth, a slight change in the forces can change which that is. A negative frequency is an imaginary one. A polar distortion is one that allows a polarisation which the ions on their ideal sites wouldn't, and may be only a dopant's off-centring. Shifts are from the nearest ideal sites, less the anions' mean shift. Their polarisation has no part from the electrons, and includes that of the atoms that move around a dopant or vacancy, which isn't ferroelectricity. Space groups hold within 0.012 Å, and coordinations are Hoppe's effective ones. A cell's framework is the bonds of the cations on Ti's sites, up to 1.3 times each one's mean length. The cell counts as its phase while it keeps most of the ideal framework's bonds, gains few others, and keeps roughly its shape, so it may be tilted, distorted, or rebuilt around a dopant.", "known_errors": ["Against measurements, where the first method is judged by marks that were set beforehand. In these checks alone, a cell with any polar distortion counts as having a 1/ε of 0, since none of the measured crystals is ferroelectric.", "1/ε of titanates and KTaO₃ at room temperature, in r²SCAN+rVV10, PBEsol and the LDA: 5 values are off by a mean 46%, 61% and 32%, or with signs −43%, −61% and −12% (mark 20%). That misses. Scored again afterwards, with each polar cell's own permittivity: 5 values are off by a mean 36%, 42% and 32%, or with signs −33%, −41% and −12%.", "1/ε of rutile, titanates and BaZrO₃ under 50 K, in r²SCAN+rVV10, PBEsol and the LDA: 6 values are off by a mean 32%, 49% and 31%, or with signs −27%, −49% and −2.7% (mark 20%). That misses.", "1/ε between undoped oxides or their axes, in r²SCAN+rVV10, PBEsol and the LDA: 20 changes are off by 23%, 24% and 26% of their mean size (mark 50%); the sign is right in 20, 20 and 20 of 20 (mark 80%). That passes. Scored again afterwards, with each polar cell's own permittivity: 20 changes are off by 24%, 26% and 26% of their mean size; the sign is right in 20, 19 and 20 of 20.", "1/ε with doping or alloying, in rutile, perovskites and MgO, where Al in rutile has only a sign, in r²SCAN+rVV10, PBEsol and the LDA: 7 changes are off by 132%, 122% and 136% of their mean size (mark 50%); the sign is right in 8, 5 and 7 of 10 (mark 80%). That misses. Scored again afterwards, with each polar cell's own permittivity: 7 changes are off by 62%, 72% and 63% of their mean size; the sign is right in 8, 6 and 7 of 10.", "Whether a crystal, alloy or strained film is ferroelectric when cold, in r²SCAN+rVV10, PBEsol and the LDA: it's right in 17, 15 and 17 of 19 (mark 80%). That passes.", "SrTiO₃'s permittivity between ±1 MV/cm at room temperature, from a fit that is probably extrapolated, and which of two directions in rutile a field lowers more, in r²SCAN+rVV10, PBEsol and the LDA: 1 value is off by 39%, 54% and 17%, or with signs 39%, 54% and 17% (mark 30%); the sign is right in 1, 1 and 1 of 1 (mark 100%). That misses.", "Undoped oxides' soft modes at room temperature, in r²SCAN+rVV10, PBEsol and the LDA: 11 values are off by a mean 17%, 27% and 15%, or with signs −14%, −27% and −9% (mark 15%). That misses.", "Undoped oxides' lattice constants at room temperature, in r²SCAN+rVV10, PBEsol and the LDA: 12 values are off by a mean 0.2%, 0.3% and 1.2%, or with signs −0.2%, −0.3% and −1.2% (mark 0.5%). That passes.", "Undoped oxides' optical permittivity, which for the first method is PBEsol's on its structure, in r²SCAN+rVV10, PBEsol and the LDA: 7 values are off by a mean 15%, 16% and 15%, or with signs 15%, 16% and 15% (mark 10%). That misses.", "Undoped oxides' gaps, mostly optical ones, in HSE06, the dielectric-dependent hybrid, r²SCAN+rVV10, PBEsol and the LDA: 18 values are off by a mean 8%, 6%, 29%, 42% and 40%, or with signs −2.6%, 3.0%, −29%, −42% and −40% (mark 10%); 11 changes are off by 38%, 20%, 38%, 48% and 43% of their mean size (mark 50%); the sign is right in 10, 11, 10, 9 and 10 of 11 (mark 80%). That passes.", "A ferroelectric cell's permittivity is that of one frozen domain. So a dopant or strain that makes it more polar can lower it here, and yet raise it at room temperature, by bringing the Curie point nearer. No such permittivity has a check against measurements.", "A finer k-mesh moved a soft mode's force constant by up to 0.1 eV/Å² in rutile, anatase and SrTiO₃, which is about 3% of a permittivity of 100, and 30% of one of 1,000. Equivalent axes can differ by as much. Four cases were repeated whole on finer meshes, which moved their gaps by under 1%.", "In the first 63 repeats in Quantum ESPRESSO, with other potentials, PBEsol's 1/ε differed by a median 3%. Soft crystals differed more: KTaO₃'s permittivity was about 330 here and 2,500 there, and BaO's 109 and 75.", "A doped cell is one arrangement, and not an average over them. So the arrangement, and the cell's shape, can decide the sign of a change, and of a trend with the share.", "The learned potential slightly favours polar forms. Of the first 135 cells that were searched again from another seed, two ended lower, by 1 and 4 meV per formula unit. "], "doubts": ["Some of these results are doubtful; see the notes after them."], "static_permittivity_along_a_b_c": {"r²SCAN+rVV10": [36.6, 144, 144], "PBEsol": [40.1, 132, 132], "LDA": [48.6, 105, 105]}, "mean_static_permittivity": {"r²SCAN+rVV10": 108, "PBEsol": 102, "LDA": 85.9}, "principal_static_permittivities": {"r²SCAN+rVV10": [36.5, 123, 165], "PBEsol": [39.8, 112, 153], "LDA": [47.0, 87.5, 123]}, "optical_permittivity_along_a_b_c": {"PBEsol on the r²SCAN+rVV10 structure": [5.58, 5.96, 5.96], "PBEsol": [5.63, 6.0, 6.0], "LDA": [5.87, 6.16, 6.16]}, "along c (the most polarisable axis in PBEsol)": {"static_permittivity's_numerical_range": {"r²SCAN+rVV10": [135, 155], "PBEsol": [125, 141], "LDA": [101, 109]}, "permittivity_between_fields_of_±1_MV_per_cm": {"r²SCAN+rVV10": 106, "PBEsol": 109, "LDA": 196}, "polarisation_gained_in_each_field_uC_per_cm2": {"r²SCAN+rVV10": [9.64, 8.97], "PBEsol": [10.74, 8.46], "LDA": [26.96, 7.63]}, "energy_stored_in_each_field_J_per_cm3": {"r²SCAN+rVV10": [4.46, 3.8], "PBEsol": [5.3, 3.68], "LDA": [7.77, 3.55]}}, "soft_mode_along_a_b_c_per_cm": {"r²SCAN+rVV10": [126, 90, 90], "PBEsol": [121, 96, 96], "LDA": [165, 132, 132]}, "its_share_of_the_ions'_permittivity": {"r²SCAN+rVV10": [0.13, 0.28, 0.28], "PBEsol": [0.11, 0.19, 0.19], "LDA": [0.4, 0.31, 0.31]}, "the_cell's_lowest_and_highest_optical_vibration_per_cm": {"PBEsol": [93, 822]}, "gap_eV": {"r²SCAN+rVV10": 2.42, "PBEsol": 2.03, "LDA": 1.86, "HSE06": 3.44, "dielectric-dependent hybrid": 3.51}, "dielectric-dependent_hybrid's_share_of_exact_exchange": 0.171, "space_group": {"r²SCAN+rVV10": "Cm, with a polar distortion", "PBEsol": "Cm, with a polar distortion", "LDA": "Cm, with a polar distortion"}, "a_b_c_A": {"r²SCAN+rVV10": [4.046, 3.992, 3.992], "PBEsol": [4.033, 3.981, 3.981], "LDA": [3.981, 3.947, 3.947]}, "angles_deg": {"r²SCAN+rVV10": [89.9, 89.9, 90.1], "PBEsol": [90.0, 89.9, 90.1], "LDA": [89.9, 89.9, 90.1]}, "volume_per_formula_unit_A3": {"r²SCAN+rVV10": 64.47, "PBEsol": 63.93, "LDA": 62.01}, "mean_polar_shift_of_Ti_along_a_b_c_A": {"r²SCAN+rVV10": [-0.153, 0.075, -0.075], "PBEsol": [-0.15, 0.074, -0.074], "LDA": [-0.123, 0.063, -0.063]}, "polarisation_of_the_ions'_shifts_by_formal_charges_uC_per_cm2": {"r²SCAN+rVV10": 19.8, "PBEsol": 19.7, "LDA": 16.1}, "mean_angle_at_the_anions_that_join_octahedra_deg": {"r²SCAN+rVV10": 172.9, "PBEsol": 172.9, "LDA": 174.0}, "what_explains_them_in_r²SCAN+rVV10": {"by_element": {"K": {"mean_bond_A": 2.847, "shortest_bond_A": 2.802, "coordination": 11.9, "largest_shift_A": 0.08, "mean_PBEsol_born_charge_along_a_b_c_e": [1.19, 1.2, 1.2]}, "Ba": {"mean_bond_A": 2.825, "shortest_bond_A": 2.722, "coordination": 11.8, "largest_shift_A": 0.12, "mean_PBEsol_born_charge_along_a_b_c_e": [2.83, 2.75, 2.75]}, "Ti": {"mean_bond_A": 1.942, "shortest_bond_A": 1.813, "coordination": 4.9, "largest_shift_A": 0.23, "mean_PBEsol_born_charge_along_a_b_c_e": [5.65, 6.52, 6.52]}, "Nb": {"mean_bond_A": 1.989, "shortest_bond_A": 1.946, "coordination": 5.8, "largest_shift_A": 0.1, "mean_PBEsol_born_charge_along_a_b_c_e": [7.84, 8.14, 8.14]}, "O": {"largest_shift_A": 0.06, "mean_PBEsol_born_charge_along_a_b_c_e": [-2.87, -3.1, -3.1]}}, "framework's_bonds": {"ideal": 48, "lost": 0, "new": 0}, "valence_edge": {"over_the_mean_potential_at_the_oxygen_cores_eV": 122.2, "elements'_shares": {"O": 0.99}}, "conduction_edge": {"over_the_mean_potential_at_the_oxygen_cores_eV": 124.62, "elements'_shares": {"Nb": 0.43, "Ti": 0.42, "O": 0.13}}}, "changes": {"from": "perovskite BaTiO₃, stress-free", "1000 over the mean static permittivity": {"r²SCAN+rVV10": -11.3, "PBEsol": -8.1, "LDA": 0.4, "methods_agree_on_the_sign": "no"}, "the permittivity between fields of ±1 MV/cm along the most polarisable axis": {"r²SCAN+rVV10": 52.6, "PBEsol": 42.6, "LDA": -63.0, "methods_agree_on_the_sign": "no"}, "the gap, in eV": {"r²SCAN+rVV10": -0.33, "PBEsol": -0.29, "LDA": -0.27, "HSE06": -0.43, "dielectric-dependent hybrid": -0.37, "methods_agree_on_the_sign": "yes"}}, "r²SCAN+rVV10_structure": {"cell_A": [[8.093, -0.008, 0.008], [-0.008, 7.983, 0.004], [0.008, 0.004, 7.983]], "fractional_positions": {"K": "0.9951 0.9972 0.0028; 0.4951 0.9972 0.0028", "Ba": "0.9960 0.9952 0.4922; 0.9960 0.5078 0.0048; 0.9961 0.5065 0.4935; 0.4960 0.9952 0.4922; 0.4960 0.5078 0.0048; 0.4961 0.5065 0.4935", "Ti": "0.2350 0.2550 0.2481; 0.2392 0.7652 0.2348; 0.2350 0.7519 0.7450; 0.7350 0.2550 0.2481; 0.7392 0.7652 0.2348; 0.7350 0.7519 0.7450", "Nb": "0.2437 0.2450 0.7550; 0.7437 0.2450 0.7550", "O": "0.2535 0.2513 0.9991; 0.0111 0.2489 0.2517; 0.2533 0.9963 0.2545; 0.2538 0.2480 0.5021; 0.0034 0.2510 0.7490; 0.2535 0.0009 0.7487; 0.2533 0.7455 0.0037; 0.0094 0.7476 0.2524; 0.2538 0.4914 0.2508; 0.2538 0.7492 0.5086; 0.0111 0.7483 0.7511; 0.2538 0.4979 0.7520; 0.7535 0.2513 0.9991; 0.5111 0.2489 0.2517; 0.7533 0.9963 0.2545; 0.7538 0.2480 0.5021; 0.5034 0.2510 0.7490; 0.7535 0.0009 0.7487; 0.7533 0.7455 0.0037; 0.5094 0.7476 0.2524; 0.7538 0.4914 0.2508; 0.7538 0.7492 0.5086; 0.5111 0.7483 0.7511; 0.7538 0.4979 0.7520"}}, "notes_on_the_results": {"doubts": ["In the LDA a field of 1 MV/cm seems to switch the cell to another polarisation or form, which may even lie slightly lower, so the permittivity between the fields includes that jump, and may not be reversible.", "In r²SCAN+rVV10, PBEsol and the LDA the cell is polar, so its permittivity may be a frozen ferroelectric's, and far from that at room temperature."]}, "run_times": ["a search with the learned potential PET-MAD, 3 runs (20 to 40 atoms): 81 to 168 s each on 16 vCPUs (AMD EPYC, Intel Xeon).", "PBEsol relaxation in VASP, 4 runs (40 atoms): 440 to 539 s each on 32 vCPUs (AMD EPYC, Intel Xeon).", "PBEsol forces on displaced atoms in VASP, 4 runs (40 atoms): 1,377 to 2,438 s each on 32 vCPUs (AMD EPYC, Intel Xeon).", "r²SCAN+rVV10 relaxation in VASP, 2 runs (40 atoms): 1,098 to 1,420 s each on 32 vCPUs (AMD EPYC).", "PBEsol permittivity and Born charges by perturbation theory in VASP, 2 runs (40 atoms): 1,581 to 2,136 s each on 32 vCPUs (AMD EPYC, Intel Xeon).", "r²SCAN+rVV10 forces on displaced atoms in VASP, 3 runs (40 atoms): 914 to 1,493 s each on 32 vCPUs (AMD EPYC, Intel Xeon).", "r²SCAN+rVV10 relaxation under constant forces in VASP, 4 runs (40 atoms): 1,149 to 2,312 s each on 32 vCPUs (AMD EPYC, Intel Xeon).", "r²SCAN+rVV10 levels on a fine mesh in VASP (40 atoms): 1,103 s on 32 vCPUs (AMD EPYC).", "PBEsol relaxation under constant forces in VASP, 2 runs (40 atoms): 373 to 687 s each on 32 vCPUs (AMD EPYC).", "PBEsol levels on a fine mesh in VASP, 2 runs (40 atoms): 540 to 725 s each on 32 vCPUs (AMD EPYC, Intel Xeon).", "LDA relaxation in VASP (40 atoms): 497 s on 32 vCPUs (AMD EPYC).", "LDA forces on displaced atoms in VASP, 2 runs (40 atoms): 1,091 to 1,267 s each on 32 vCPUs (AMD EPYC, Intel Xeon).", "LDA permittivity and Born charges by perturbation theory in VASP (40 atoms): 2,780 s on 32 vCPUs (AMD EPYC).", "LDA relaxation under constant forces in VASP, 3 runs (40 atoms): 517 to 1,304 s each on 32 vCPUs (AMD EPYC).", "LDA levels on a fine mesh in VASP (40 atoms): 805 s on 32 vCPUs (AMD EPYC).", "HSE06 single point in VASP, 3 runs (20 to 40 atoms): 338 to 1,044 s each on 32 vCPUs (AMD EPYC).", "dielectric-dependent hybrid single point in VASP (40 atoms): 1,160 s on 32 vCPUs (AMD EPYC).", "PBEsol relaxation in VASP, 10 runs (20 atoms): 113 to 534 s each on 16 vCPUs (AMD EPYC, Intel Xeon).", "PBEsol forces on displaced atoms in VASP, 4 runs (20 atoms): 677 to 854 s each on 16 vCPUs (AMD EPYC).", "r²SCAN+rVV10 relaxation in VASP, 3 runs (20 atoms): 628 to 1,376 s each on 16 vCPUs (AMD EPYC, Intel Xeon).", "PBEsol permittivity and Born charges by perturbation theory in VASP, 3 runs (20 atoms): 588 to 1,120 s each on 16 vCPUs (AMD EPYC, Intel Xeon).", "r²SCAN+rVV10 forces on displaced atoms in VASP, 4 runs (20 atoms): 716 to 906 s each on 16 vCPUs (AMD EPYC).", "LDA relaxation in VASP, 4 runs (20 atoms): 174 to 500 s each on 16 vCPUs (AMD EPYC, Intel Xeon).", "LDA forces on displaced atoms in VASP, 2 runs (20 atoms): 547 to 559 s each on 16 vCPUs (AMD EPYC).", "PBEsol levels on a fine mesh in VASP, 2 runs (20 atoms): 246 to 291 s each on 16 vCPUs (AMD EPYC).", "r²SCAN+rVV10 relaxation under constant forces in VASP, 2 runs (20 atoms): 735 to 1,046 s each on 16 vCPUs (AMD EPYC).", "PBEsol relaxation under constant forces in VASP, 2 runs (20 atoms): 197 to 232 s each on 16 vCPUs (AMD EPYC).", "LDA permittivity and Born charges by perturbation theory in VASP (20 atoms): 540 s on 16 vCPUs (AMD EPYC).", "LDA relaxation under constant forces in VASP, 2 runs (20 atoms): 206 to 483 s each on 16 vCPUs (AMD EPYC)."]}